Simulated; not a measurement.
{"formula": "BaSr3O4", "space_group": "Cmmm", "property": "point defect", "of": {"defect": "interstitial Sr"}, "method": {"name": "DD-RSH-CAM supercell at one k-point, with the atoms held where r²SCAN left them after a search in PBEsol, and corrected for its size", "program": "VASP 6.6.1, with our DFT code for the band gap and the permittivities, and pydefect 0.10.1 for the correction"}, "notes": ["Charges from +2 to 0 were calculated, in a supercell of 48 atoms whose images lie 9.8 Å apart. There, at one mean-value k-point, away from Γ, VASP relaxed seven defect structures with PBEsol, and then, with r²SCAN, the best at each charge that the defect held. A relaxation stops, often at its first step in the second functional, once it is predicted to gain under 4 meV more in the first or 8 meV in the second, and that gain is counted. One that runs out of steps may have up to 50 meV left. The size correction (after Kumagai and Oba) uses a static permittivity of 23 to 25 by axis.", "Only its likeliest places were calculated, so a lower one may have been missed.", "The remaining notes are on the crystal's structure and ground state.", "The gap in r²SCAN is typically 20 to 30% too narrow, by our tests."], "caution": "Some of these results are doubtful; see the notes after them.", "structure": {"cell": {"a": 7.45, "b": 10.521, "c": 3.715}, "sites": [["Ba", "2a", 0, 0, 0], ["Sr", "2b", 0.5, 0, 0], ["Sr", "4f", 0.25, 0.25, 0.5], ["O", "4h", 0.261, 0, 0.5], ["O", "4i", 0, 0.255, 0]], "relaxed_in": "r²SCAN", "starting_structure": "a calculated one from the Alexandria database"}, "values": {"stable_charges": null, "transition_levels": null}, "ground_state": {"method": "r²SCAN", "program": "our DFT code", "energy_above_hull_meV_per_atom": 26, "magnetic_order": "none"}, "notes_on_the_results": {"notes": ["VASP then ran DD-RSH-CAM on three of the defect's structures and on the perfect cell, with the atoms held. Those are the states that were stable in r²SCAN or might become so, and the hybrid hasn't tested any other charge. The valence-band top is the perfect cell's highest level, moved by r²SCAN's step from its k-point to the true top, and the gap of 5.6 eV is DD-RSH-CAM's by our DFT code. DD-RSH-CAM's share of exact exchange falls from 100% at short range to 28% at long range, which is the inverse of the crystal's electronic permittivity, and is half way between at 0.3 Å.", "Its levels in DD-RSH-CAM aren't settled, since at a charge of 0 a carrier has a wide orbital, which in so small a cell gains up to 0.5 eV too much by exchange with itself.", "Counting from the valence-band top, the study from r²SCAN's energies, in HSE06's gap of 4.2 eV, has (+2/+1) at 3.69 eV; (+1/0) not settled. That puts (+2/+1) 0.48 eV below HSE06's conduction-band bottom.", "These further numbers aren't settled. By DD-RSH-CAM's own states, at +2, +1 and 0, (+2/+1) lies 0.89 eV below the conduction-band bottom, and (+1/0) lies 0.21 eV below the conduction-band bottom. The energy of so spread an electron depends on the cell. At its one k-point, the perfect crystal's lowest empty level lies 0.39 eV above the conduction-band bottom, and the electron gains up to 0.51 eV by exchange with itself.", "The remaining notes are on the crystal's structure and ground state.", "Learned potentials relaxed some other structures of this formula and put them higher, and DFT didn't calculate them, so one may still be lower."], "on_the_method": {"known_error": "This sort of defect wasn't checked systematically, but donors' levels deeper than 0.1 eV were 0.4 eV from measured ones on average, and anion vacancies' 0.2 eV."}}, "run_times": {"this_property": ["Our DFT code, r²SCAN DFPT permittivity and Born charges with their ground state (8 atoms, 54 k-points, further k-points of its own for the field's response): 22 s on 4 vCPUs (AMD EPYC).", "Our DFT code, RPA@r²SCAN dielectric matrix at one q-point with its ground state (8 atoms, 9 k-points, 1,307 empty bands, 150 eV screening cutoff): 12 s on 16 vCPUs (AMD EPYC).", "Our DFT code, DD-RSH-CAM single point (8 atoms, 45 k-points): 17 s on 16 vCPUs (AMD EPYC).", "Our DFT code, DD-RSH-CAM's screened stand-in single point with band energies (8 atoms, 45 k-points, bands at 3 k-points): 26 s on 16 vCPUs (AMD EPYC).", "Our DFT code, r²SCAN single point (8 atoms, 54 k-points): 6 s on 4 vCPUs (AMD EPYC).", "Our DFT code, HSE06 single point with band energies (8 atoms, 45 k-points, bands at 3 k-points): 23 s on 16 vCPUs (AMD EPYC).", "Our DFT code, r²SCAN single point with band energies (8 atoms, 128 k-points, bands at 4 k-points): 5 s on 4 vCPUs (AMD EPYC).", "Our DFT code, r²SCAN DFPT Γ-point phonons, permittivity and Born charges with their ground state (8 atoms, 54 k-points, further k-points of its own for the field's response): 15 s on 16 vCPUs (AMD EPYC).", "pydefect, finite-size charge corrections, 8 runs: 2 s each on 4 vCPUs, summing to 16 s.", "Its runs, timed or not, include those on the perfect crystal, and the semilocal search for the defect's structures."]}}